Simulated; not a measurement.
{"formula": "BaRh3B2", "space_group": "P6/mmm", "property": "plasma frequency and Fermi velocity", "method": {"name": "r²SCAN", "program": "The DFT code and BoltzTraP2 26.3.1", "known_error": "In our tests on 28 metals, its plasma frequencies missed the measured ones by 13% in the median and were mostly too high, most of all in the magnets Fe and FeSn, at 1.7 and 2.6 times the measured."}, "notes": ["BoltzTraP2 interpolated the bands from 228 irreducible k-points. The sums over the Fermi surface are at 300 K, without spin–orbit coupling. The plasma frequency is Drude's, unscreened. All electrons are taken to have one mean free path λ, which isn't calculated. Correlations that make electrons heavier are left out."], "structure": {"cell": {"a": 5.745, "c": 2.957}, "sites": [["Ba", "1a", 0, 0, 0], ["Rh", "3g", 0.5, 0, 0.5], ["B", "2c", "1/3", "2/3", 0]], "relaxed_in": "r²SCAN", "starting_structure": "a calculated one, made by putting other elements into a structure from the Materials Project or the Crystallography Open Database and relaxing it with the learned potential PET-OMat"}, "values": {"plasma_frequency_eV": 3.69, "rms_fermi_velocity_1e5_m_per_s": 5.11, "resistivity_times_mean_free_path_1e-16_ohm_m2": 20.0, "lowest_plasma_frequency_eV": 3.21, "highest_plasma_frequency_eV": 4.49, "resistivity_times_mean_free_path_along_best_axis_1e-16_ohm_m2": 14.0, "resistivity_times_mean_free_path_along_worst_axis_1e-16_ohm_m2": 25.5}, "ground_state": {"method": "r²SCAN", "program": "dft", "energy_above_hull_meV_per_atom": 20, "magnetic_order": "none"}, "notes_on_the_results": {"notes": ["The plasma frequency is 3.21 eV in the ab plane and 4.49 along c, with a root mean square of 3.69. On their own k-mesh, these sums have 0.28 states per eV and atom at the Fermi level.", "The resistivity times λ is 25.5 × 10⁻¹⁶ Ω m² in the ab plane and 14.0 along c, with a harmonic mean of 20.0."]}, "run_times": {"this_property": ["r²SCAN single point with band energies, 3 runs (6 atoms, 637 k-points): from 10 s (bands at 90 k-points) to 13 s (bands at 320 k-points) on 4 vCPUs (AMD EPYC), summing to 33 s.", "BoltzTraP2, band interpolation and Boltzmann transport, 2 runs (6 atoms, 5 bands): 9 s (90 irreducible k-points) and 9 s (228 irreducible k-points) on 4 vCPUs (AMD EPYC).", "Together these used 3.4 vCPU-minutes."]}}